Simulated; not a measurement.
{"formula": "SrHfO3", "space_group": "Pnma", "property": "the gap in a hybrid whose share of exact exchange follows the crystal's screening", "method": {"name": "a dielectric-dependent hybrid, starting from the crystal as relaxed in r²SCAN", "program": "dft", "run_in": "DD-r²SCANH with spin–orbit coupling", "in_general": "DD-r²SCANH is r²SCAN with a share 1/ε∞ of exact exchange at every range. Elements beyond Ni bring spin–orbit coupling, except beside some lanthanides. Zero-point motion, narrowing wide gaps by up to 1 eV, is omitted. Allowing for both, over 39 solids (Riemelmoser et al., 2026, Nat. Commun. 17, 8323) its mean error was 0.1 eV for gaps under 4.5 eV and 0.4 above. HSE06 rivals it only below 2 eV. The DFT code gives the permittivity and the levels, and our own scripts find the band edges among them.", "caveats": ["This hybrid has no fitted number, but its authors chose r²SCAN as its base by agreement with measured band gaps, and this crystal may have been among those compared."]}, "notes": ["The DFT code calculated the crystal as relaxed in r²SCAN, with no atom moved, in the dielectric-dependent hybrid DD-r²SCANH, which here is r²SCAN with 24.5% exact exchange at every range."], "structure": {"cell": {"a": 5.798, "b": 8.164, "c": 5.768}, "sites": [["Sr", "4c", 0.0264, 0.25, 0.4943], ["Hf", "4a", 0, 0, 0], ["O", "4c", 0.4849, 0.25, 0.5694], ["O", "8d", 0.2176, 0.5365, 0.7175]], "relaxed_in": "r²SCAN", "starting_structure": "a calculated one from the Materials Project"}, "values": {"band_gap_by_DD-r²SCANH_in_eV": 6.85, "excess_of_the_least_direct_gap_over_the_band_gap_by_DD-r²SCANH_in_eV": 0, "electronic_permittivity_by_r²SCAN": 4.08}, "notes_on_the_results": {"notes": ["That share is the inverse of the electronic permittivity, which by perturbation theory in r²SCAN is 4.08, the mean of the principal values 4.07, 4.07 and 4.10.", "Band gap in DD-r²SCANH, with spin–orbit coupling: 6.85 eV, direct, at Γ. Without the coupling the band gap is 6.96 eV."]}, "run_times": {"this_calculation": ["r²SCAN DFPT permittivity and Born charges with their ground state (20 atoms, 36 k-points, further k-points of its own for the field's response): 71 s on 4 vCPUs (AMD EPYC).", "r²SCAN-based global hybrid single point with band energies (20 atoms, 24 k-points, bands at 5 k-points): 83 s on 16 vCPUs (AMD EPYC).", "r²SCAN-based global hybrid+SOC single point with band energies (20 atoms, 24 k-points, bands at 1 k-point): 6.5 min on 32 vCPUs (AMD EPYC).", "Together these used 3.9 vCPU-hours."]}}